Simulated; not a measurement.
{"formula": "TiCr3Ga2C2", "space_group": "P3m1", "property": "magnetic moments under pressure", "method": {"name": "r²SCAN, from cells of slightly less and more volume with the shape and atoms relaxed, at 0 K", "program": "dft", "known_error": "In our tests of r²SCAN on three strongly magnetic metals, the net moment's fall with pressure was within 12% of the measured one in two of them, but three times too small in YFe₂, and in 29 crystals whose d ln m/d ln V was 1 or more, another meta-GGA found no magnetic order in half, and typically differed by a factor of two in the rest."}, "notes": ["r²SCAN can give V, Cr or Mn moments that are too large, or that the real metal lacks, and may then make it far too soft. In one test, on ten metals in which a third or more of the atoms were of those elements and had at least 1 μB, three bulk moduli were 24 to 43% below the measured ones, and the rest within 18%.", "The remaining notes are on the crystal's structure and ground state.", "r²SCAN puts the magnetic metals Cr, Fe and Co too low in energy beside many of their compounds, so one that has been made can seem unstable, most of all where that element is among its competing phases.", "r²SCAN can give a metal moments that are too large, or that the real one lacks, and can choose the wrong order."], "caution": "The crystal's structure or ground state is in some doubt; see the notes after the results.", "values": {"log_moment_slope_with_log_volume": 1.41, "hydrostatic_bulk_modulus_GPa": 136}, "structure": {"cell": {"a": 2.993, "c": 12.697}, "sites": [["Ti", "1a", 0, 0, 0], ["Cr", "1a", 0, 0, 0.3378], ["Cr", "1b", "1/3", "2/3", 0.499], ["Cr", "1b", "1/3", "2/3", 0.8269], ["Ga", "1a", 0, 0, 0.6643], ["Ga", "1b", "1/3", "2/3", 0.1724], ["C", "1c", "2/3", "1/3", 0.418], ["C", "1c", "2/3", "1/3", 0.9046]], "relaxed_in": "r²SCAN", "starting_structure": "a calculated one from the Open Quantum Materials Database"}, "ground_state": {"method": "r²SCAN", "program": "dft", "energy_above_hull_meV_per_atom": 44, "magnetic_order": "antiferromagnetic", "kind_of_order_is_decided_in_this_method": false}, "notes_on_the_results": {"notes": ["With 2% less and more volume (steps of 0.02 in ln V), and the shape and atoms relaxed, in the same magnetic order, the pressure changes by +2.77 and −2.68 GPa, which is a bulk modulus of 136 GPa. Each 1% of volume changes a by 0.33% and c by 0.34%.", "The integral of the spin density's size, which is 0.95 μB per atom, changes by −3.06% when squeezed and by +2.59% when stretched, so d ln m/d ln V is 1.41.", "The remaining notes are on the crystal's structure and ground state.", "The magnetic order is undecided, since the lowest states are too close to rank with confidence."]}, "run_times": {"this_property": ["r²SCAN relaxation in a fixed cell, 7 runs (16 atoms, 576 k-points, spin-polarised): from 19 s (2 steps) to 80 s (3 steps) on 16 vCPUs, summing to 4.6 min."]}}